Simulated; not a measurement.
{"formula": "UNi2", "space_group": "P6_3/mmc", "property": "orbital make-up of the electronic states", "method": {"name": "r²SCAN, with Löwdin's projections of the states", "program": "our DFT code", "known_error": "In our tests on 61 crystals, our DFT code and VASP agreed within 0.05 eV on a centre and 1 point on a share nine times in ten, but another choice of orbitals often changes a share by 10 to 60% of itself, and typically moves a centre by 0.1 eV, or by 0.3 for an early metal's d and 0.7 for a metal's p."}, "notes": ["Our DFT code projects the states on free atoms' orbitals, made orthogonal by Löwdin's method, and our own script averages over energy, so counts and shares are approximate.", "A shell's centre is the mean energy of the middle 80% of its filled states, over all its element's atoms, and its marks are the means around their 10% and 90% points. Its count includes its share of the bonds, so a formally empty shell has one too.", "Energies are from the Fermi level, and states are counted down to −12 eV, or −17 for U 6d. A shell may have gaps between its marks, so its centre is a mean and needn't be a level. Weight in a distant band can pull a mark far out, and the centre too.", "In reality the 5f states of U are much changed by spin–orbit coupling and by correlation, which are left out, so their figures are only a rough guide.", "Densities of states are of both spins, and are converged to about 5%, except beside narrow peaks and in dips. Those at the Fermi level are averaged over about 0.1 eV, so beside a steep edge they take in its tail.", "The rest of the states lies in shells that aren't named, such as most elements' outer s, or in no orbital, as between the atoms. Most metals' empty p shells aren't projected on, so their neighbours' counts and shares take in part of that weight.", "The d shell of U is wide enough to take in part of the neighbours' states, so its weight in the filled states and at the Fermi level can be too high.", "The remaining notes are on the crystal's structure and ground state.", "A partly filled 5f shell has several states in r²SCAN, and a calculation can end in one that is up to 0.1 eV per atom above the lowest, with another gap and another ranking of the magnetic orders. In our tests, r²SCAN's volumes for metals with moments on uranium ran from 4% too small to 7% too large.", "DFT can miss strong correlation in the 5f bands of uranium, so the real states at the Fermi level may be quite different.", "r²SCAN can give a metal moments that are too large, or that the real one lacks, and can choose the wrong order."], "caution": "The crystal's structure or ground state is in some doubt; see the notes after the results.", "structure": {"cell": {"a": 4.897, "c": 8.248}, "sites": [["U", "4f", "1/3", "2/3", 0.0569], ["Ni", "2a", 0, 0, 0], ["Ni", "6h", 0.8354, 0.6708, 0.25]], "relaxed_in": "r²SCAN", "starting_structure": "a measured one from the Crystallography Open Database"}, "values": {"filled_shells": {"U 6d": {"electrons_per_atom": 3.2, "centre_eV": -3.09, "lower_mark_eV": -5.3, "upper_mark_eV": -0.6}, "U 5f": {"electrons_per_atom": 2.9, "centre_eV": -1.15, "lower_mark_eV": -3.2, "upper_mark_eV": -0.2}, "Ni 3d": {"electrons_per_atom": 8.7, "centre_eV": -2.4, "lower_mark_eV": -3.8, "upper_mark_eV": -1.0}}, "states_at_the_fermi_level_per_eV_per_atom": 0.96, "mean_states_per_eV_per_atom_in_ranges_from_the_fermi_level": {"−1.5 to 0 eV": 1.49, "−0.3 to 0 eV": 0.96, "0 to 0.3 eV": 1.45, "0 to 1.5 eV": 1.91}, "shares_at_the_fermi_level_percent": {"U 5f": 53, "Ni 3d": 29, "U 6d": 13, "the rest": 6}, "states_at_the_fermi_level_per_eV_per_atom_of_its_element": {"U 6d": 0.38, "U 5f": 1.51, "Ni 3d": 0.41}}, "ground_state": {"method": "r²SCAN", "program": "our DFT code", "energy_above_hull_meV_per_atom": 30, "magnetic_order": "antiferromagnetic", "kind_of_order_is_decided_in_this_method": false}, "notes_on_the_results": {"notes": ["Within 1.5 eV of the Fermi level the density of states, per eV and atom and averaged over about 0.1 eV, is highest (2.42) at +1.00 eV. Within 1.5 eV of the Fermi level it is lowest (0.87) at −0.10 eV.", "The remaining notes are on the crystal's structure and ground state.", "The ground state's moments on uranium are the spins alone, without the orbital moments that spin–orbit coupling brings. The real moments on uranium, and their order, may be quite different, and in many such metals they vanish.", "The magnetic order is undecided, since the lowest states are too close to rank with confidence.", "In its magnetic order, a distortion strains the crystal by up to 0.5% and shifts atoms by up to 0.03 Å, which is averaged out in the structure that is given."]}, "run_times": {"this_property": ["Our DFT code, r²SCAN single point with density of states (48 atoms, 100 k-points, 448-point k-mesh for the density of states, spin-polarised): 20 min on 16 vCPUs (AMD EPYC)."]}}